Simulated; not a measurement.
{"formula": "In2Se2S", "space_group": "I4_1md", "property": "phonon spectrum", "method": {"name": "harmonic phonons by finite displacements in r²SCAN+rVV10", "program": "The DFT code for the forces and phonopy 4.13 for the interpolation, with our own scripts for the force constants and sums", "known_error": "In our tests of r²SCAN on insulators without moments, the highest optical frequency at Γ, without any longitudinal shift, was typically 1.3% from the measured one (91 crystals) and the entropy at 298 K 1.2% (62), with nine in ten within about 6 and 4%, but one soft polar mode was 30% too low."}, "notes": ["The force constants are from frozen waves at 4 distinct wavevectors, on a superlattice that is at least 14 Å across.", "The LO–TO splitting is from Born charges and ε∞ found by perturbation theory with r²SCAN.", "The optical frequencies at Γ are without the shift of the longitudinal modes.", "The sums over the modes are given whether or not the crystal survives to each temperature, and leave out anharmonicity and thermal expansion.", "An instability between the calculated wavevectors could be missed, as could a weak one to a uniform strain.", "The Debye temperature is that of a Debye spectrum with the same mean frequency, and can lie far from the usual one, which rests on the sound waves.", "The dispersion's lines are in the reciprocal axes of the conventional cell, and run from Γ up to the wave that doubles the primitive cell. A point with * is interpolated, which is least sure for the lowest branches, and can make a real mode imaginary. At ζ = 0 the longitudinal modes have their shift for that direction.", "Wavevectors q are in the reciprocal axes of the conventional cell.", "The remaining notes are on the crystal's structure and ground state.", "The gap in r²SCAN+rVV10 is typically 20 to 30% too narrow, by our tests."], "caution": "Some of these results are doubtful; see the notes after them.", "values": {"has_imaginary_modes": null, "highest_frequency_cm-1": 360, "optical_frequencies_at_gamma_cm-1": [31, 39, 39, 55, 55, 65, 73, 79, 79, 107, 140, 153, 163, 164, 164, 192, 197, 197, 200, 202, 202, 208, 216, 304, 307, 342, 342], "highest_longitudinal_frequency_at_gamma_cm-1": 359, "frequencies_at_zone_boundary_cm-1": {"q = (1/2, 0, 1/2)": [9, 25, 27, 43, 49, 54, 58, 64, 71, 75, 79, 90, 102, 124, 156, 161, 166, 175, 190, 196, 197, 199, 201, 203, 215, 219, 304, 306, 342, 357], "q = (0, 0, 1)": [14, 14, 39, 39, 56, 56, 60, 60, 70, 70, 77, 77, 130, 130, 158, 158, 168, 168, 193, 193, 195, 195, 197, 197, 225, 225, 308, 308, 342, 342], "q = (1/2, 1/2, 0)": [18, 18, 43, 43, 60, 60, 65, 65, 74, 74, 87, 87, 101, 101, 160, 160, 175, 175, 191, 191, 197, 197, 205, 205, 215, 215, 304, 304, 353, 353]}, "dispersion_cm-1": {"(ζ, 0, 0)": {"ζ = 0": [0, 0, 0, 31, 39, 39, 55, 59, 65, 73, 79, 79, 107, 140, 153, 163, 164, 182, 192, 197, 200, 200, 202, 207, 208, 216, 304, 307, 342, 359], "ζ = 1/2*": [18, 21, 31, 43, 48, 55, 57, 64, 68, 75, 79, 89, 101, 124, 157, 161, 166, 179, 192, 195, 197, 199, 199, 202, 214, 219, 305, 306, 342, 358], "ζ = 1": [14, 14, 39, 39, 56, 56, 60, 60, 70, 70, 77, 77, 130, 130, 158, 158, 168, 168, 193, 193, 195, 195, 197, 197, 225, 225, 308, 308, 342, 342]}, "(ζ, ζ, 0)": {"ζ = 0": [0, 0, 0, 31, 39, 39, 55, 59, 65, 73, 79, 79, 107, 140, 153, 163, 164, 182, 192, 197, 200, 200, 202, 207, 208, 216, 304, 307, 342, 359], "ζ = 1/4*": [8, 30, 31, 42, 45, 52, 54, 65, 68, 73, 81, 81, 100, 127, 156, 162, 169, 179, 191, 195, 199, 200, 201, 207, 209, 217, 304, 306, 346, 357], "ζ = 1/2": [18, 18, 43, 43, 60, 60, 65, 65, 74, 74, 87, 87, 101, 101, 160, 160, 175, 175, 191, 191, 197, 197, 205, 205, 215, 215, 304, 304, 353, 353]}, "(0, 0, ζ)": {"ζ = 0": [0, 0, 0, 31, 39, 39, 55, 55, 65, 73, 79, 79, 112, 140, 153, 163, 164, 164, 197, 197, 197, 202, 202, 208, 216, 219, 304, 315, 342, 342], "ζ = 1/2*": [16, 16, 37, 37, 38, 42, 62, 62, 63, 69, 79, 79, 118, 138, 154, 161, 167, 167, 194, 194, 195, 199, 201, 201, 221, 223, 305, 312, 342, 342], "ζ = 1": [14, 14, 39, 39, 56, 56, 60, 60, 70, 70, 77, 77, 130, 130, 158, 158, 168, 168, 193, 193, 195, 195, 197, 197, 225, 225, 308, 308, 342, 342]}}, "density_of_states": {"bin_width_cm-1": 20, "percent_of_modes": [3, 8, 11, 14, 5, 3, 2, 4, 9, 14, 12, 1, 0, 0, 0, 7, 0, 7]}, "mean_frequency_cm-1": 149, "mean_frequency_by_element_cm-1": {"In": 123, "Se": 146, "S": 205}, "debye_temperature_of_the_mean_frequency_K": 286, "widest_gap_cm-1": 79, "branch_groups": [{"branches": 14, "range_cm-1": [0, 140], "kinetic_energy_percent": {"In": 52, "Se": 30, "S": 18}}, {"branches": 4, "range_cm-1": [153, 182], "kinetic_energy_percent": {"Se": 63, "In": 35}}, {"branches": 8, "range_cm-1": [190, 225], "kinetic_energy_percent": {"Se": 66, "In": 30}}, {"branches": 2, "range_cm-1": [304, 315], "kinetic_energy_percent": {"S": 67, "In": 31}}, {"branches": 2, "range_cm-1": [342, 360], "kinetic_energy_percent": {"S": 83, "In": 16}}], "zero_point_energy_meV_per_atom": 27.7, "vibrational_free_energy_meV_per_atom": {"50 K": 26, "100 K": 19, "200 K": -7, "298 K": -43, "600 K": -199, "1000 K": -465}, "vibrational_entropy_J_per_K_mol_atoms": {"50 K": 8.2, "100 K": 17.5, "200 K": 31.3, "298 K": 40.4, "600 K": 57.3, "1000 K": 69.9}, "isochoric_heat_capacity_J_per_K_mol_atoms": {"50 K": 10.1, "100 K": 17.0, "200 K": 22.1, "298 K": 23.5, "600 K": 24.6, "1000 K": 24.8}, "isochoric_specific_heat_at_298_K_J_per_g_K": 0.281, "mean_on_site_force_constant_N_per_m": {"In": 153, "Se": 120, "S": 112}, "rms_displacement_along_one_axis_at_298_K_Å": null, "rms_displacement_along_one_axis_at_0_K_Å": null, "rms_displacement_by_axis_at_298_K_Å": null}, "structure": {"cell": {"a": 7.421, "c": 11.952}, "sites": [["In", "8b", 0, 0.2388, 0], ["Se", "8b", 0, 0.24, 0.2171], ["S", "4a", 0, 0, 0.6297]], "relaxed_in": "r²SCAN+rVV10", "starting_structure": "a calculated one from the Alexandria database"}, "ground_state": {"method": "r²SCAN+rVV10", "program": "dft", "energy_above_hull_meV_per_atom": 86, "magnetic_order": "none"}, "notes_on_the_results": {"notes": ["The zone's boundary is listed only where a wave doubles the cell. The softest mode there has 49% of its kinetic energy on In, 37% on Se and 14% on S, and moves the atoms mostly perpendicular to c. S moves furthest.", "A mode at Γ or on the zone's boundary is too soft, beside the calculation's noise, to be sure of its frequency or that it's real, so the displacements are unsettled and may be far off, and the sums at 50 to 200 K are less sure than the rest."]}, "run_times": {"this_property": ["r²SCAN+rVV10 single point (10 atoms, 128 k-points): 19 s on 4 vCPUs (AMD EPYC).", "r²SCAN+rVV10 single point, 41 runs: from 14 s (10 atoms, 128 k-points) to 81 s (20 atoms, 64 k-points) on 16 vCPUs, summing to 23 min.", "r²SCAN DFPT permittivity and Born charges with their ground state (10 atoms, 75 k-points, further k-points of its own for the field's response): 24 s on 16 vCPUs (AMD EPYC).", "phonopy, phonon spectrum and thermal properties from given force constants (10 atoms): 2 s on 4 vCPUs (AMD EPYC).", "phonopy, phonon density of states from given force constants (10 atoms): 2 s on 4 vCPUs (AMD EPYC).", "phonopy, phonon dispersion from given force constants (10 atoms): 1 s on 4 vCPUs (AMD EPYC).", "Together these used 6.2 vCPU-hours."]}}